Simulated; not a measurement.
{"formula": "Rb2As3", "space_group": "Fmmm", "property": "orbital make-up of the electronic states", "method": {"name": "r²SCAN+rVV10, with Löwdin's projections of the states", "program": "our DFT code", "known_error": "In our tests on 61 crystals, our DFT code and VASP agreed within 0.05 eV on a centre and 1 point on a share nine times in ten, but another choice of orbitals often changes a share by 10 to 60% of itself, and typically moves a centre by 0.1 eV, or by 0.3 for an early metal's d and 0.7 for a metal's p."}, "notes": ["Our DFT code projects the states on free atoms' orbitals, made orthogonal by Löwdin's method, and our own script averages over energy, so counts and shares are approximate.", "A shell's centre is the mean energy of the middle 80% of its filled states, over all its element's atoms, and its marks are the means around their 10% and 90% points. Its count includes its share of the bonds, so a formally empty shell has one too.", "Energies are from the valence-band top, and states are counted down to −17 eV. A shell may have gaps between its marks, so its centre is a mean and needn't be a level. Weight in a distant band can pull a mark far out, and the centre too.", "The shares of the highest filled and the lowest empty state are means over any states that are degenerate with them. Those within 0.3 eV can differ, since a flatter band nearby can outweigh that state.", "The rest of the states lies in shells that aren't named, such as most elements' outer s, or in no orbital, as between the atoms. Most metals' empty p shells aren't projected on, so their neighbours' counts and shares take in part of that weight.", "These states are calculated without spin–orbit coupling, which would split Rb 4p."], "caution": "The crystal's structure or ground state is in some doubt; see the notes after the results.", "values": {"filled_shells": {"Rb 4p": {"electrons_per_atom": 6.0, "centre_eV": -12.07, "lower_mark_eV": -12.4, "upper_mark_eV": -11.7}, "As 4s": {"electrons_per_atom": 1.7, "centre_eV": -10.84, "lower_mark_eV": -13.7, "upper_mark_eV": -6.0}, "As 4p": {"electrons_per_atom": 3.7, "centre_eV": -2.91, "lower_mark_eV": -7.9, "upper_mark_eV": -0.8}}, "shares_within_0.3_eV_of_the_valence_band_top_percent": {"As 4p": 94, "the rest": 5}, "shares_within_0.3_eV_of_the_conduction_band_bottom_percent": {"As 4p": 77, "As 4s": 8, "the rest": 16}, "shares_of_the_highest_filled_state_percent": {"As 4p": 97, "the rest": 3}, "shares_of_the_lowest_empty_state_percent": {"As 4p": 61, "As 4s": 14, "the rest": 25}}, "structure": {"cell": {"a": 9.049, "b": 10.098, "c": 15.087}, "sites": [["Rb", "8f", 0.25, 0.25, 0.25], ["Rb", "8h", 0, 0.2364, 0], ["As", "8i", 0, 0, 0.341], ["As", "16n", 0.2282, 0, 0.4209]], "relaxed_in": "r²SCAN+rVV10", "starting_structure": "a calculated one from the Materials Project"}, "ground_state": {"method": "r²SCAN+rVV10", "program": "our DFT code", "energy_above_hull_meV_per_atom": 0, "magnetic_order": "none"}, "notes_on_the_results": {"notes": ["The highest energy at which Rb 4p holds most of the states is −11.52 eV, and the next band begins 1.40 eV above that.", "The remaining notes are on the crystal's structure and ground state.", "At its size, the gap in r²SCAN+rVV10 is typically 20 to 40% too narrow, by our tests, and can be under half the real one."]}, "run_times": {"this_property": ["Our DFT code, r²SCAN+rVV10 single point with density of states (10 atoms, 5×5×5 k-mesh, 9×9×9 k-mesh for the density of states): 25 s on 16 vCPUs (AMD EPYC)."]}}